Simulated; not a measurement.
{"formula": "Ca2Ir3PtSi4", "space_group": "P-4m2", "property": "plasma frequency and Fermi velocity", "method": {"name": "r²SCAN", "program": "The DFT code and BoltzTraP2 26.3.1", "known_error": "In our tests on 28 metals, its plasma frequencies missed the measured ones by 13% in the median and were mostly too high, most of all in the magnets Fe and FeSn, at 1.7 and 2.6 times the measured."}, "notes": ["BoltzTraP2 interpolated the bands from 765 irreducible k-points. The sums over the Fermi surface are at 300 K, without spin–orbit coupling. The plasma frequency is Drude's, unscreened. All electrons are taken to have one mean free path λ, which isn't calculated. Correlations that make electrons heavier are left out."], "structure": {"cell": {"a": 4.081, "c": 10.094}, "sites": [["Ca", "2g", 0, 0.5, 0.2543], ["Ir", "1a", 0, 0, 0], ["Ir", "2g", 0, 0.5, 0.6281], ["Pt", "1b", 0.5, 0.5, 0], ["Si", "1c", 0.5, 0.5, 0.5], ["Si", "1d", 0, 0, 0.5], ["Si", "2g", 0, 0.5, 0.8662]], "relaxed_in": "r²SCAN", "starting_structure": "a calculated one from the Alexandria database"}, "values": {"plasma_frequency_eV": 3.93, "rms_fermi_velocity_1e5_m_per_s": 4.06, "resistivity_times_mean_free_path_1e-16_ohm_m2": 15.3, "lowest_plasma_frequency_eV": 2.44, "highest_plasma_frequency_eV": 4.49, "resistivity_times_mean_free_path_along_best_axis_1e-16_ohm_m2": 12.2, "resistivity_times_mean_free_path_along_worst_axis_1e-16_ohm_m2": 30.4}, "ground_state": {"method": "r²SCAN", "program": "dft", "energy_above_hull_meV_per_atom": 69, "magnetic_order": "none"}, "notes_on_the_results": {"notes": ["The plasma frequency is 4.49 eV in the ab plane and 2.44 along c, with a root mean square of 3.93. On their own k-mesh, these sums have 0.60 states per eV and atom at the Fermi level.", "The resistivity times λ is 12.2 × 10⁻¹⁶ Ω m² in the ab plane and 30.4 along c, with a harmonic mean of 15.3."]}, "run_times": {"this_property": ["r²SCAN single point with band energies (10 atoms, 256 k-points, bands at 56 k-points): 22 s on 4 vCPUs (AMD EPYC).", "r²SCAN single point with band energies, 6 runs (10 atoms, 256 k-points): from 12 s (bands at 135 k-points) to 24 s (bands at 320 k-points) on 16 vCPUs, summing to 1.9 min.", "BoltzTraP2, band interpolation and Boltzmann transport, 4 runs (10 atoms, 8 bands): from 4 s (56 irreducible k-points) to 9 s (765 irreducible k-points) on 4 vCPUs (AMD EPYC), summing to 24 s.", "Together these used 34 vCPU-minutes."]}}